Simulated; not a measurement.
{"step": "CHOH* → COH* + H*", "face": "RhAl(110)", "about": "Part of a network of reactions for the thermal atomic layer deposition of RhAl on itself. The slab was cut from the crystal at rev-vdW-DF2's lattice (a = 2.990 Å), and is 6.4 Å thick, with its lowest 50% of atoms held and Al and Rh outermost. In rev-vdW-DF2 it had the lowest surface energy of 8 endings of 5 low-index faces that aren't polar, each in its smallest cell, at chemical potentials midway between those of the film's equilibria with its two neighbouring solids. In rev-vdW-DF2's tests of this slab with Cl, CO and an adatom, a finer k-mesh than the energies' moved an energy of adsorption by up to 0.04 eV (2.3%), a wider cell (where the site was the same) by 0.009 eV (0.5%), and more held layers by 0.06 eV (3.7%), where the percentages are of those energies' mean size.", "method": "Plane-wave PAW DFT in our DFT code. rev-vdW-DF2 made the structures and vibrations, from starts that learned potentials proposed, and r²SCAN+rVV10, optB88-vdW and RPBE are single points on those structures. optB88-vdW is close kin to rev-vdW-DF2, so their agreement shows little, and RPBE has no dispersion, so it binds large fragments too weakly. A star marks what is adsorbed. Each fragment is alone in its cell on a clean face, where a film that grows is crowded and rough. Energies are electronic, with no zero-point energy unless they say so. The slab is Al32Rh32, with its lowest 32 atoms held, in a cell of 1.01 nm² by 22.5 Å, with a dipole correction. Its k-mesh is 2×2 shifted for structures and 3×3 for energies, which are extrapolated from a Gaussian smearing of 0.2 eV. Each energy had a search for lower electronic states. rev-vdW-DF2's also tested for a magnet, and the other methods have spin only where it found one. Wavenumbers are with the slab held still, so by the reduced mass the stretch of a bond to one of its atoms is too low, by up to about half where that atom is much the lighter. Reactants and products are each at their lowest found, and apart, from runs that aren't among those timed here. Atoms count as bonded within 1.22 times the sum of their covalent radii plus 0.1 Å, and hollows of different stacking aren't told apart.", "search": "The learned potential PET-MAD began 18 scans and 40 guesses with the bonds half made, and refined the lowest, which it also tried at 24 other places. Another learned potential climbed from 32 copies of the lowest tops. DFT tried 3 of the lowest paths, and a lower one may exist. Moves between sites and conformers are taken to be faster than the step. One calculator jumped between all these structures, which is the likely cause of any warning on its trajectory's energy.", "known_errors": ["Against 15 barriers of small molecules on Ru, Rh, Ir and NiAl, derived from measurements (three are those of functionals that match molecular beams, one of them RPBE), the mean absolute error was 0.41 eV (46% of the mean size) in rev-vdW-DF2, 0.50 (55%) in r²SCAN+rVV10, 0.35 (39%) in optB88-vdW and 0.16 (18%) in RPBE. On average rev-vdW-DF2 put the 7 from the gas 0.56 eV (77%) too low, the 5 splittings on the surface 0.29 eV (31%) too low and the 3 recombinations 0.28 eV (22%) too high. In rev-vdW-DF2, 29 differences between them of over 0.2 eV (0.87 on average) were 58% off, and 86% had the right sign. So rev-vdW-DF2 missed our pass mark (0.2 eV and 25%, with differences under 50% off and 85% right in sign). RPBE met it. Trends between faces are barely tested. No measured case had a halogen, a precursor or a large ligand, or was on Mo or a silicide.", "A random 162 steps were searched again on PET-MAD alone, about three times as hard and from another seed. In rev-vdW-DF2 its top was over 0.1 eV lower (about 14% of a typical barrier) in 24, and that much higher in 11. Only 10 of the lower ones were converged saddles that lead to the products, and those were at most 0.5 eV lower.", "As a test of the program alone, VASP made r²SCAN+rVV10 single points on the same structures for 1099 steps of smaller fragments without spin. Its barriers differed from our DFT code's by a mean 0.004 eV (0.6% of their mean size), and by at most 0.03."], "outcome": "The top is a saddle that was converged on DFT's forces, with a negative curvature along its mode. DFT relaxations from its two sides gave the structures before and after it. Those could stop at 0.05 eV/Å, so either may be a shelf and no true minimum.", "top_above_the_reactants_eV": {"rev-vdW-DF2": 0.66, "r²SCAN+rVV10": 0.62, "optB88-vdW": 0.78, "RPBE": 0.75, "range": "0.16 eV, 23% of their mean size (0.16 eV without RPBE)"}, "reaction_energy_eV": {"rev-vdW-DF2": -0.24, "r²SCAN+rVV10": -0.32, "optB88-vdW": -0.13, "RPBE": -0.14, "range": "0.19 eV, 92% of their mean size (0.19 eV without RPBE)", "signs": "agree"}, "rates": {"about": "By transition-state theory, at kT/h over the highest in free energy of the top and the two sides, with no tunnelling, diffusion or count of equivalent paths. Where two fragments meet, a constant is per site, and is to be multiplied by both coverages. The adsorbate's atoms vibrate harmonically on a rigid slab, with imaginary modes and those under 50 cm⁻¹ raised to that, which understates the entropy of what is loosely bound.", "°C": [200, 300, 400], "forward": {"rev-vdW-DF2_zero_point_change_to_the_top_eV": -0.14, "rev-vdW-DF2_prefactor_over_the_top_at_300_°C_per_s": "5.2e+12", "log10_rate_constant_per_s": {"rev-vdW-DF2": [7.1, 8.1, 8.9], "r²SCAN+rVV10": [7.6, 8.5, 9.2], "optB88-vdW": [5.9, 7.1, 8.0], "RPBE": [6.2, 7.4, 8.2], "range": [1.7, 1.4, 1.2], "range_without_RPBE": [1.7, 1.4, 1.2]}}, "backward": {"rev-vdW-DF2_zero_point_change_to_the_top_eV": 0.02, "rev-vdW-DF2_prefactor_over_the_top_at_300_°C_per_s": "8.6e+12", "log10_rate_constant_per_s": {"rev-vdW-DF2": [3.1, 4.9, 6.1], "r²SCAN+rVV10": [2.8, 4.6, 5.9], "optB88-vdW": [3.1, 4.9, 6.1], "RPBE": [3.2, 5.0, 6.2], "range": [0.4, 0.4, 0.3], "range_without_RPBE": [0.3, 0.3, 0.2]}}}, "in_rev-vdW-DF2": {"apart": {"CHOH*": "C to 1 Rh", "COH*": "C to 2 Rh", "H*": "H to 1 Al and 2 Rh"}, "along_the_path": {"before": {"eV_against_the_top_on_the_structures_mesh": -0.64, "parting_C1–H2_Å": 1.1, "bonded": "C to 1 Rh"}, "top": {"eV_against_the_top_on_the_structures_mesh": 0.0, "parting_C1–H2_Å": 1.42, "bonded": "C to 2 Rh; H to 1 Rh"}, "after": {"eV_against_the_top_on_the_structures_mesh": -0.85, "parting_C1–H2_Å": 3.02, "bonded": "C to 2 Rh; H to 2 Rh"}}, "at_the_top": {"bonds_to_the_slab_Å": {"C1–Rh(s)": [1.96, 2.06], "H2–Rh(s)": [1.67]}, "own_bonds_Å": {"C1–O3": 1.34, "O3–H4": 0.98}, "bader_charge_e": -0.28, "bader_charges_e": {"C1": 0.21, "H2": -0.0, "O3": -1.07, "H4": 0.58}, "work_function_eV": {"clean": 5.05, "with_it": 4.61}, "d_band_centre_of_the_bonded_atoms_when_clean_eV": -1.61, "largest_move_of_a_slab_atom_Å": 0.2, "wavenumbers_cm-1": "510i 63 196 302 400 417 564 694 1166 1238 1867 3543", "structure_Å": "C1 0.00 0.00 1.42; H2 -0.40 -1.35 1.62; O3 -0.13 0.30 2.71; H4 0.32 1.16 2.87; Rh(s) 0.87 0.96 -0.06; Rh(s) -0.77 -1.28 -0.01"}}, "run_times": ["a search for a fragment's poses with the learned potential PET-MAD (68 atoms): 146 s on 16 vCPUs (Intel Xeon).", "a search for a step's saddles with the learned potential PET-MAD (68 atoms): 291 s on 16 vCPUs (Intel Xeon).", "rev-vdW-DF2 search for a saddle and its ends in our DFT code, with the learned potential PET-MAD choosing the steps, 2 runs (68 atoms): 306 to 609 s each on 16 vCPUs (AMD EPYC).", "rev-vdW-DF2 relaxation of a slab in our DFT code (64 atoms): 21 s on 16 vCPUs (AMD EPYC).", "rev-vdW-DF2 single point on a slab in our DFT code, with a search for lower electronic states, 3 runs (64 to 68 atoms): 12 to 172 s each on 16 vCPUs (AMD EPYC).", "r²SCAN+rVV10 single point on a slab in our DFT code, with a search for lower electronic states, 2 runs (64 to 68 atoms): 55 to 272 s each on 16 vCPUs (AMD EPYC, Intel Xeon).", "optB88-vdW single point on a slab in our DFT code, with a search for lower electronic states, 2 runs (64 to 68 atoms): 19 to 56 s each on 16 vCPUs (AMD EPYC, Intel Xeon).", "RPBE single point on a slab in our DFT code, with a search for lower electronic states, 2 runs (64 to 68 atoms): 16 to 18 s each on 16 vCPUs (AMD EPYC).", "searches for saddles and their ends with a learned potential, and not DFT (68 atoms): 20 s on one shared H100.", "rev-vdW-DF2 force constants of an adsorbate by finite differences in our DFT code (68 atoms): 193 s on 16 vCPUs (AMD EPYC)."]}